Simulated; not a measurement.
{"material": "amorphous Si₅₆Ti₂₁Ca₁₃B₁₀ oxide", "nominal_atomic_percent": {"B": 3.55, "Ca": 4.61, "O": 64.54, "Si": 19.86, "Ti": 7.45}, "how_its_cells_were_made": "The learned potential PET-MAD-S 1.6 cooled 6 melts of about 101 atoms (starting temperature 4100 to 4400 K) at 110 to 120 K/ps, with its pressure corrected to DFT's, to 45% of their starting temperature, and then to 300 K in a few ps. VASP, in r²SCAN+rVV10 without spin, then relaxed each glass's atoms and volume at 0 K. Springs kept the hot anions from pairing. So fast a quench leaves more disorder than a real glass has, and the composition may really crystallise or unmix.", "cell": "Number 4 of 6. One cell's values scatter about the glass's.", "atoms_in_the_cell": {"B": 4, "Ca": 5, "O": 65, "Si": 20, "Ti": 7}, "structure": {"method": "A learned potential's quench, last relaxed in r²SCAN+rVV10 by our DFT code.", "cubic_cell_side_angstrom": 11.203, "positions_angstrom": {"B": [[9.98, 1.31, 0.28], [6.88, 1.1, 4.45], [3.64, 4.36, 4.64], [4.83, 0.24, 3.73]], "Ca": [[4.91, 2.42, 1.94], [10.49, 10.06, 9.12], [2.14, 10.88, 5.49], [7.58, 2.19, 7.48], [0.85, 6.03, 4.97]], "O": [[8.11, 0.99, 3.88], [5.75, 6.1, 5.54], [2.48, 8.13, 4.68], [5.57, 10.33, 3.23], [10.09, 3.51, 3.1], [3.85, 0.14, 10.01], [1.48, 6.88, 10.91], [10.3, 8.37, 7.26], [7.86, 8.02, 10.69], [10.16, 3.1, 5.82], [2.59, 5.38, 1.64], [7.84, 4.88, 10.04], [4.31, 11.17, 5.06], [3.46, 7.45, 9.28], [7.54, 6.05, 7.6], [3.83, 3.88, 3.33], [6.42, 3.78, 6.77], [10.14, 0.41, 10.54], [1.72, 2.21, 10.28], [9.21, 4.03, 7.98], [5.02, 5.72, 8.01], [7.14, 1.89, 9.72], [1.95, 0.26, 0.9], [6.6, 6.15, 0.82], [9.7, 6.44, 9.03], [8.42, 7.67, 2.07], [9.31, 9.86, 3.31], [10.07, 6.11, 3.52], [1.66, 10.12, 3.19], [0.06, 2.9, 8.3], [3.47, 10.4, 7.39], [9.19, 10.65, 5.84], [5.92, 8.09, 8.81], [6.02, 1.11, 0.54], [3.21, 5.64, 4.78], [1.27, 4.0, 3.66], [1.12, 0.4, 8.47], [0.08, 5.36, 1.36], [3.65, 3.5, 5.67], [8.3, 9.34, 8.47], [6.06, 8.65, 1.26], [6.72, 3.5, 0.71], [2.36, 2.76, 1.51], [8.48, 7.92, 5.15], [6.52, 10.17, 10.18], [5.72, 0.6, 8.06], [11.2, 8.3, 4.28], [3.68, 0.62, 2.84], [1.17, 4.2, 6.48], [1.02, 6.91, 8.34], [6.71, 0.87, 5.78], [11.07, 1.91, 0.96], [1.54, 1.88, 5.38], [2.6, 2.39, 7.8], [10.6, 5.69, 6.75], [8.81, 4.91, 1.34], [8.75, 1.82, 0.71], [1.36, 7.62, 2.21], [6.62, 9.49, 6.41], [4.19, 7.89, 6.76], [4.9, 7.81, 3.46], [1.52, 9.17, 9.55], [10.69, 0.84, 4.1], [5.76, 1.41, 3.7], [3.65, 9.45, 1.67]], "Si": [[1.31, 2.01, 8.73], [7.52, 4.9, 0.42], [7.15, 8.86, 9.49], [2.26, 2.99, 6.32], [1.89, 7.58, 9.53], [2.39, 4.04, 2.52], [10.04, 4.97, 2.37], [5.06, 9.04, 2.43], [7.27, 7.64, 0.96], [10.68, 6.92, 7.82], [8.54, 5.35, 8.66], [4.66, 7.29, 8.2], [1.35, 6.34, 1.21], [1.41, 1.76, 0.59], [7.29, 2.05, 0.11], [2.75, 10.72, 2.1], [9.33, 11.15, 4.26], [6.19, 5.32, 6.92], [1.41, 8.53, 3.55], [10.71, 3.97, 7.12]], "Ti": [[5.69, 0.48, 9.89], [9.39, 8.0, 3.61], [8.45, 9.11, 6.52], [2.66, 10.58, 8.92], [5.45, 10.85, 6.54], [4.32, 7.15, 5.06], [11.08, 2.61, 4.33]]}}, "density": {"method": "The volume that VASP's r²SCAN+rVV10 gave after the learned potential's quench.", "known_error": "It was 4% from the measured density (root mean square) in 45 oxide glasses and dense films.", "g_per_cm3": 2.58}, "thermal_conductivity": {"method": "Calculated by the harmonic theory of Allen and Feldman, in r²SCAN+rVV10 without spin, by our plane-wave PAW DFT code. That relaxed the cell's atoms again at its volume, to 0.003 eV/Å, and found its force constants by perturbation theory, at 500 eV and Γ. They were interpolated to 4×4×4 wavevectors, with the long-ranged forces of the Born charges. A mode's diffusivity sums its couplings to the others by the heat flux, and we gave that sum's delta function a Gaussian's standard deviation of 1.4 meV, which is four spacings of the lower half of the modes. The modes have Bose–Einstein statistics, and the structure is frozen at every temperature. Anharmonicity, the long free paths of sound waves, any electrons' heat and a film's interfaces are left out.", "known_error": "It usually reads low, and it failed its check on films. For about 55 bulk oxide glasses at room temperature, it gave a median 0.8 of the measured value, and 0.65 to 1.1 for eight in ten. About a quarter of those were measured as diffusivities, which we multiplied by our own heat capacities. For 19 oxide and nitride films the median was 0.8 too, but that range was 0.5 to 1.6, and it predicted the changes between one laboratory's films no better than assuming none. In–Zn and In–Ga–Zn oxides read 0.45 to 0.75, and no oxide of Hf or Zr could be checked. Other temperatures are nearly unchecked, and the cold values can be much lower still, as Si₃N₄'s was at 100 K.", "cautions": ["Some of these results are doubtful; see the notes after them."], "at_300_k_w_per_m_k": 0.836, "along_x_y_and_z_at_300_k_w_per_m_k": [0.813, 0.798, 0.899], "by_temperature_w_per_m_k": {"100 K": 0.448, "150 K": 0.602, "200 K": 0.706, "250 K": 0.781, "300 K": 0.836, "400 K": 0.913, "500 K": 0.96, "600 K": 0.991}, "notes_on_the_results": {"cautions": ["In this cell, some interpolated modes away from Γ are imaginary, and are left out."]}}, "dielectric_response": {"method": "Perturbation theory in r²SCAN+rVV10 by our DFT code, on a shifted 2×2×2 mesh, with the ions' part from the harmonic modes at Γ. One soft mode can dominate that part in a cell.", "known_error": "These weren't themselves checked against measurements. In 356 oxide cells both constants were a median 2% above those of a method in VASP, whose static constant erred by about 25% against measured oxides. That one was 1.6 to 1.8 times too high for five of nine films with much La or Zr, and only 0.4 to 0.6 of the four highest measured constants, those of Nb₂O₅, SrTa₂O₆, LaLuO₃ and a bismuth borate.", "electronic_dielectric_constant": 2.69, "static_dielectric_constant": 6.53, "mean_born_charges_e": {"B": 2.3, "Ca": 2.42, "O": -1.81, "Si": 3.37, "Ti": 4.12}}, "run_times": ["r²SCAN+rVV10 relaxation, perturbation theory with a field and Allen–Feldman sums in our DFT code (101 atoms): 449 s on 16 vCPUs (AMD EPYC)."]}